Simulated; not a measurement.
{"material": "amorphous Sr₀.₉Tb₀.₁O₁.₀₅ on GaN", "family": "amorphous insulators on GaN and silicon carbide", "design": {"channel": "GaN", "host": "Sr", "guest": "Tb", "share": 0.1, "nitrogen": 0}, "what": "one cell of amorphous Sr₀.₉Tb₀.₁O₁.₀₅", "formula": "Sr41Tb4O47", "method": "Quenched from the melt with the learned potential PET-MAD, which also gave the vibrations, and relaxed with its cell in r²SCAN (our DFT code). The gap with vibrations is from one snapshot, so its difference from the gap at rest is noisy. A gap is at Γ. It passes over one filled level for every 20 anions, and up to as many empty ones that are spread over fewer than ten atoms. Our DFT code is version 0.2.0, and VASP is version 6.6.1, in our patched build r10. PET-MAD gives forces in two ways, as the gradient of its energy and by a quicker direct prediction, which needn't agree with it. This cell was quenched with the gradient, and the glasses in the method's own check against measurements with the direct forces. The optical permittivity is from r²SCAN in VASP.", "check_against_measurements": {"summary": "Barriers for holes were compared with 18 photoemission values from three groups, mostly of simple oxides on GaN. A change of insulator within one group's values was 0.63 eV off, against 1.03 eV for predicting no change, but among the metal oxides alone it was hardly better than predicting no change. Barriers for electrons failed the same check (1.6 eV off, no better than no change), and oxynitrides, the interface's own dipole and the other properties are unchecked.", "properties": {"barrier for holes": {"bar": "missed, with an error in a change of 0.63 eV, where 0.5 was allowed and predicting no change gives 1.03", "least_change_taken_as_resolved": "0.65 eV"}}, "failed": {"barrier for electrons": "an error in a change of 1.63 eV, against a bar of 0.50 and 1.60 for predicting no change"}}, "known_limit": "Against 12 measured cases on GaN and SiC, ten of this method's conduction edges were within about 0.8 eV, as often high as low. MgO's was about 3 eV too low, and that of an oxide of Al and Ti 1.5 eV too high. So a change in the barrier for electrons between insulators was no better than predicting none. Where our DFT code holds a lanthanide's 4f shell in the core, it uses pslibrary's PAW files with an added f projector. That projector was set by agreement with VASP, so a repeat in VASP isn't wholly independent.", "caveats": ["The learned potential treated Tb as Y. DFT has Tb with its 4f shell in the core, so the edges leave out any 4f levels.", "By our own rule, a cell is partly crystallised if its cations' strongest Bragg peak is over half a perfect crystal's. Glassy ones have 0.15 to 0.4 of it, and some lie between.", "The hybrid's gaps of these glasses can miss those of real films by about 2 eV either way. Silica's is 9.9 eV against a measured 8.9 (Afanas'ev and Stesmans, 2000), and MgO's barriers on GaN are 2.3 eV for holes and 0.1 for electrons, against a measured 1.2 and 2.8 (Supardan and colleagues, 2019)."], "quench_ps": 13.8, "partly_crystallised": false, "density_g_cm3": 4.764, "optical_permittivity_zz": 3.436, "gap_ev": {"r2scan": 2.862, "hse06": 3.784, "dielectric_dependent_pbe0": 4.852, "dielectric_dependent_pbe0_with_vibrations": 4.646}, "cations": {"Sr": {"anions_around": 5.195, "median_bond_angstrom": 2.512}, "Tb": {"anions_around": 5.5, "median_bond_angstrom": 2.265}}, "largest_force_left_ev_angstrom": 0.038, "structure_from_learned_potential": {"lattice_angstrom": [[12.16, 0.0, 0.0], [0.0, 12.16, 0.0], [0.0, 0.0, 12.16]], "sites_fractional": [["O", 0.7129, 0.2865, 0.1885], ["Sr", 0.9042, 0.8919, 0.737], ["O", 0.3451, 0.9826, 0.3161], ["O", 0.0577, 0.0313, 0.8203], ["O", 0.0841, 0.7766, 0.4383], ["Sr", 0.6444, 0.7441, 0.6614], ["O", 0.9417, 0.2088, 0.0747], ["Sr", 0.9668, 0.6157, 0.2329], ["Sr", 0.1466, 0.8638, 0.6089], ["Sr", 0.9604, 0.6446, 0.5696], ["O", 0.8103, 0.7889, 0.5626], ["O", 0.0749, 0.7481, 0.1026], ["Sr", 0.009, 0.37, 0.7432], ["Sr", 0.6721, 0.9118, 0.9306], ["Sr", 0.6013, 0.1828, 0.3491], ["O", 0.5353, 0.2641, 0.7351], ["O", 0.7538, 0.0491, 0.3492], ["Sr", 0.5466, 0.345, 0.5553], ["Tb", 0.103, 0.1145, 0.6584], ["Sr", 0.239, 0.6381, 0.1702], ["Sr", 0.1782, 0.8887, 0.257], ["Tb", 0.0695, 0.1583, 0.1946], ["O", 0.5929, 0.7907, 0.0938], ["O", 0.3652, 0.4984, 0.1057], ["O", 0.9371, 0.2509, 0.3103], ["Sr", 0.6588, 0.9734, 0.5253], ["O", 0.2884, 0.7068, 0.8961], ["O", 0.3155, 0.8115, 0.1147], ["Sr", 0.7236, 0.2095, 0.711], ["O", 0.1684, 0.0497, 0.0767], ["Sr", 0.4329, 0.0835, 0.6924], ["Sr", 0.8944, 0.155, 0.4729], ["Sr", 0.4789, 0.3148, 0.9108], ["O", 0.8411, 0.7758, 0.2617], ["O", 0.1748, 0.2425, 0.7764], ["O", 0.2553, 0.0454, 0.5875], ["Sr", 0.3092, 0.391, 0.2797], ["Tb", 0.2109, 0.1164, 0.9062], ["Sr", 0.5456, 0.5234, 0.7853], ["O", 0.2079, 0.225, 0.2794], ["O", 0.8514, 0.2863, 0.8331], ["Sr", 0.4759, 0.5815, 0.4422], ["O", 0.8741, 0.5549, 0.0642], ["O", 0.3673, 0.4104, 0.4796], ["Sr", 0.4014, 0.8688, 0.4863], ["O", 0.037, 0.2542, 0.5721], ["Sr", 0.5545, 0.4168, 0.1644], ["O", 0.521, 0.9049, 0.6467], ["O", 0.3628, 0.4522, 0.8063], ["O", 0.6176, 0.5109, 0.3278], ["O", 0.0859, 0.496, 0.8698], ["Sr", 0.9268, 0.8782, 0.1038], ["Sr", 0.8952, 0.1091, 0.9122], ["O", 0.985, 0.0007, 0.5749], ["O", 0.6175, 0.4631, 0.9716], ["O", 0.7259, 0.2665, 0.5055], ["O", 0.0002, 0.0052, 0.2558], ["Sr", 0.2004, 0.8608, 0.9723], ["Sr", 0.8197, 0.3747, 0.0142], ["O", 0.7528, 0.0248, 0.7761], ["O", 0.4549, 0.2568, 0.2485], ["Sr", 0.2004, 0.6141, 0.7517], ["Sr", 0.4408, 0.67, 0.0066], ["Sr", 0.7297, 0.6688, 0.3992], ["O", 0.8367, 0.8013, 0.9282], ["Sr", 0.3995, 0.8173, 0.7755], ["Sr", 0.713, 0.6532, 0.0091], ["O", 0.3476, 0.7006, 0.3408], ["Sr", 0.9904, 0.6541, 0.9337], ["O", 0.7729, 0.0146, 0.0792], ["Sr", 0.9265, 0.8909, 0.4106], ["Sr", 0.694, 0.8941, 0.2314], ["Sr", 0.267, 0.3734, 0.6499], ["O", 0.5961, 0.5632, 0.5992], ["Sr", 0.4537, 0.8273, 0.2382], ["Tb", 0.8206, 0.1479, 0.1961], ["O", 0.3041, 0.7413, 0.6104], ["O", 0.1447, 0.5171, 0.2963], ["O", 0.8954, 0.5382, 0.4099], ["O", 0.3261, 0.9935, 0.8515], ["Sr", 0.3486, 0.1225, 0.1533], ["O", 0.5882, 0.823, 0.4052], ["O", 0.3206, 0.2335, 0.9888], ["O", 0.5053, 0.1259, 0.509], ["Sr", 0.778, 0.3933, 0.3553], ["Sr", 0.0513, 0.3902, 0.4204], ["Sr", 0.2103, 0.6254, 0.4575], ["O", 0.1144, 0.5002, 0.5948], ["Sr", 0.3218, 0.1436, 0.4252], ["O", 0.5687, 0.7121, 0.8453], ["O", 0.0416, 0.7406, 0.7305], ["Sr", 0.2394, 0.4176, 0.9585]]}, "structure_after_r2scan": {"lattice_angstrom": [[12.421, -0.048, -0.276], [-0.048, 12.338, 0.391], [-0.276, 0.391, 11.346]], "sites_fractional": [["O", 0.7061, 0.2616, 0.1961], ["Sr", 0.9157, 0.8936, 0.7376], ["O", 0.3647, 0.0191, 0.3001], ["O", 0.062, 0.0223, 0.8515], ["O", 0.0969, 0.7901, 0.4378], ["Sr", 0.6734, 0.7214, 0.7145], ["O", 0.9347, 0.2305, 0.0765], ["Sr", 0.9564, 0.6171, 0.2315], ["Sr", 0.1789, 0.872, 0.6181], ["Sr", 0.9907, 0.6634, 0.5599], ["O", 0.8281, 0.786, 0.5773], ["O", 0.0384, 0.7281, 0.0683], ["Sr", 0.9614, 0.4015, 0.701], ["Sr", 0.6754, 0.9358, 0.9112], ["Sr", 0.6129, 0.1579, 0.3715], ["O", 0.4894, 0.2893, 0.6875], ["O", 0.7737, 0.0384, 0.3696], ["Sr", 0.5488, 0.3968, 0.4859], ["Tb", 0.1261, 0.1131, 0.6816], ["Sr", 0.217, 0.6851, 0.1472], ["Sr", 0.1914, 0.9232, 0.2896], ["Tb", 0.0693, 0.1932, 0.2131], ["O", 0.5877, 0.835, 0.0759], ["O", 0.3591, 0.3791, 0.0834], ["O", 0.9376, 0.2568, 0.3296], ["Sr", 0.677, 0.9511, 0.5692], ["O", 0.286, 0.6798, 0.9489], ["O", 0.2199, 0.9135, 0.0856], ["Sr", 0.6818, 0.2203, 0.6974], ["O", 0.1835, 0.1826, 0.071], ["Sr", 0.4217, 0.0546, 0.7176], ["Sr", 0.892, 0.1598, 0.5135], ["Sr", 0.4362, 0.2757, 0.8961], ["O", 0.8458, 0.7813, 0.2623], ["O", 0.2452, 0.2067, 0.8055], ["O", 0.2599, 0.0523, 0.5831], ["Sr", 0.3047, 0.4181, 0.2841], ["Tb", 0.2343, 0.0599, 0.9481], ["Sr", 0.5414, 0.4817, 0.7535], ["O", 0.2002, 0.2627, 0.3305], ["O", 0.8256, 0.3022, 0.8066], ["Sr", 0.4911, 0.6436, 0.4072], ["O", 0.8342, 0.5406, 0.079], ["O", 0.3709, 0.4825, 0.4737], ["Sr", 0.4287, 0.8891, 0.4662], ["O", 0.0454, 0.2596, 0.6082], ["Sr", 0.5595, 0.3857, 0.1661], ["O", 0.5622, 0.8905, 0.7315], ["O", 0.3389, 0.4545, 0.8149], ["O", 0.6136, 0.5212, 0.3083], ["O", 0.0537, 0.4793, 0.8615], ["Sr", 0.9415, 0.8896, 0.1055], ["Sr", 0.9034, 0.1333, 0.8989], ["O", 0.0089, 0.0039, 0.5845], ["O", 0.5853, 0.3978, 0.9538], ["O", 0.718, 0.2741, 0.4964], ["O", 0.0119, 0.0249, 0.248], ["Sr", 0.1507, 0.8264, 0.9135], ["Sr", 0.788, 0.3666, 0.0006], ["O", 0.777, 0.0466, 0.737], ["O", 0.4678, 0.2849, 0.3247], ["Sr", 0.1923, 0.5921, 0.7742], ["Sr", 0.4184, 0.543, 0.977], ["Sr", 0.7425, 0.6575, 0.4317], ["O", 0.7963, 0.7765, 0.8881], ["Sr", 0.4144, 0.7801, 0.8002], ["Sr", 0.6831, 0.6696, 0.0333], ["O", 0.3414, 0.7575, 0.3003], ["Sr", 0.944, 0.6294, 0.9241], ["O", 0.797, 0.0206, 0.0632], ["Sr", 0.9329, 0.9052, 0.4152], ["Sr", 0.6887, 0.8897, 0.245], ["Sr", 0.2861, 0.3704, 0.6409], ["O", 0.6217, 0.5722, 0.5828], ["Sr", 0.4142, 0.9009, 0.1315], ["Tb", 0.8303, 0.1381, 0.202], ["O", 0.331, 0.754, 0.603], ["O", 0.149, 0.5407, 0.2821], ["O", 0.903, 0.5286, 0.4299], ["O", 0.2889, 0.9352, 0.8156], ["Sr", 0.3578, 0.1849, 0.1688], ["O", 0.599, 0.8127, 0.4191], ["O", 0.4089, 0.0929, 0.9977], ["O", 0.5181, 0.0632, 0.5279], ["Sr", 0.7908, 0.3929, 0.3354], ["Sr", 0.0668, 0.395, 0.4246], ["Sr", 0.2364, 0.6393, 0.4562], ["O", 0.129, 0.5114, 0.5916], ["Sr", 0.3488, 0.1577, 0.4417], ["O", 0.5561, 0.6422, 0.8634], ["O", 0.058, 0.7439, 0.7462], ["Sr", 0.186, 0.3502, 0.9489]]}, "run_times": ["r²SCAN and HSE06 on the channel's crystal in our DFT code (4 atoms): 11 s on 16 vCPUs (Intel Xeon).", "melt and quench of the insulator on the channel with PET-MAD, 10 runs (292 atoms): 576 to 1,419 s each on 16 vCPUs (AMD EPYC, Intel Xeon).", "r²SCAN relaxation of the stack in our DFT code, 10 runs (382 atoms): 804 to 1,933 s each on 16 vCPUs (AMD EPYC, Intel Xeon).", "melt, quench and vibrations of the glass with PET-MAD, on its energy's gradient, 6 runs (92 atoms): 2,009 to 2,906 s each on 4 vCPUs (AMD EPYC).", "r²SCAN relaxation of the glass in our DFT code, 6 runs (92 atoms): 188 to 601 s each on 16 vCPUs (AMD EPYC, Intel Xeon).", "levels of the glass in our DFT code, once with HSE06 and twice with dielectric-dependent PBE0, 6 runs (92 atoms): 206 to 423 s each on 16 vCPUs (AMD EPYC, Intel Xeon)."]}